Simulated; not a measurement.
{"formula": "CrNbI6", "space_group": "Cm", "property": "magnetic ground state among collinear orders", "method": {"name": "r²SCAN+U+rVV10 (U = 1 eV on Cr)", "program": "dft", "known_error": "On oxides and halides with a U in our tests, it told rightly whether a magnet has a net moment or is an antiferromagnet in 158 of 184, missed measured ordered moments by 0.3 μB on average, and gave an order to 10 of 11 that really have none. Its competing phases and elements may have used any of our builds. Put on one zero, their energies agreed within 0.13 meV per atom in nine of ten, but about one magnetic run in fifty ended in another state."}, "notes": ["The moments are spins alone, and a site's is that within a sphere whose radius is about 0.4 of its atom's shortest bond. That holds only a third to three quarters of a 4d or 5d ion's spin.", "A label such as I1 counts that element's sites, in the structure's order.", "The values with spin–orbit coupling rest on a further run, with no atom moved and the spins started along c. All the others leave it out."], "caution": "Some of these results are doubtful; see the notes after them.", "structure": {"cell": {"a": 7.105, "b": 12.298, "c": 6.659, "beta": 90.99}, "sites": [["Cr", "2a", 0, 0, 0], ["Nb", "2a", 0.0093, 0, 0.4729], ["I", "2a", 0.3194, 0, 0.7287], ["I", "2a", 0.6777, 0, 0.2392], ["I", "4b", 0.1641, 0.1618, 0.2264], ["I", "4b", 0.3496, 0.3445, 0.7386]], "relaxed_in": "r²SCAN+U+rVV10 (U = 1 eV on Cr)", "starting_structure": "a calculated one, made by putting other elements into a structure from the Materials Project or the Crystallography Open Database and relaxing it with the learned potential PET-OMat"}, "values": {"magnetic_order": "antiferromagnetic", "kind_of_order_is_decided_in_this_method": true, "net_moment_μB_per_formula_unit": 0.0, "site_moments_μB": {"Cr": [3.39, -3.39], "Nb": [1.06, -1.06], "I1": [0.06, -0.06], "I4": [0.05, -0.05], "I3": [0.05, -0.05]}, "with_spin_orbit": {"sizes_of_spin_moments_μB": {"Cr": 3.4, "Nb": 1.06}}, "without_it_on_the_same_k_points": {"sizes_of_spin_moments_μB": {"Cr": 3.39, "Nb": 1.06}}, "list_of_orders": [{"order": "parallel spins", "energy_meV_per_magnetic_atom": 0}, {"order": "spins opposed in none of the Cr–Nb pairs at 3.34 Å, none of the Nb–Nb pairs at 6.68 Å and 2/3 of the Cr–Cr pairs at 7.10 Å", "energy_meV_per_magnetic_atom": 0.4}, {"order": "spins opposed in all of the Cr–Nb pairs at 3.34 Å, none of the Nb–Nb pairs at 6.68 Å and 2/3 of the Cr–Cr pairs at 7.10 Å", "energy_meV_per_magnetic_atom": 13.4}, {"order": "the ground state's order (spins opposed in half of the Cr–Nb pairs at 3.34 Å, all of the Nb–Nb pairs at 6.68 Å and 2/3 of the Cr–Cr pairs at 7.10 Å)", "energy_meV_per_magnetic_atom": 39}, {"order": "Cr opposed to Nb (spins opposed in all of the Cr–Nb pairs at 3.34 Å, none of the Nb–Nb pairs at 6.68 Å and none of the Cr–Cr pairs at 7.10 Å)", "energy_meV_per_magnetic_atom": 54}]}, "ground_state": {"method": "r²SCAN+U+rVV10", "program": "dft", "energy_above_hull_meV_per_atom": 58}, "notes_on_the_results": {"notes": ["By their coarse meshes of k-points, the list's energies can be several meV off.", "The crystal's relaxation began in space group P-31m with 8 atoms in the primitive cell, and didn't keep that symmetry.", "Spins are opposed in all of the Cr–Nb pairs at 3.15 Å and in none at 3.51 Å.", "This is the lowest state found from 13 collinear starts. The list's distances and energies, per Cr or Nb atom, are from rougher runs with fewer k-points, on the structure relaxed from parallel spins. With the two compared states relaxed and with the full k-points, this state lies 5.1 meV per Cr or Nb atom below parallel spins. The list leaves out further states, from +42 up.", "This order ends lower than in the list, after a relaxation that strains the crystal by up to 1.0% and shifts atoms by up to 0.11 Å.", "The electrons with a U may settle in several states, and this is the lowest that a search found in this cell.", "The crystal has moments on Nb, which has no U, and in our tests on such compounds so narrow a gap in r²SCAN+U+rVV10 was typically a seventh of HSE06's."]}}